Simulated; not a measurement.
{"formula": "InPaBr6", "space_group": "C2/m", "property": "one free layer's structure and bands, and the energy to peel it off the crystal", "method": {"name": "r²SCAN+rVV10, with HSE06 for the gap that is marked so", "program": "dft", "known_error": "In our tests its exfoliation energies lay within the wide scatter of measurements for three crystals and 35% under the one measurement for a fourth, the gaps of 11 monolayers were on average a fifth narrower than tunnelling spectra give on a substrate (which itself narrows them), and the ionisation energies of three dichalcogenides were within 0.15 eV of the usual values on a substrate, so that with the narrow gaps their affinities came out 0.4 to 0.6 eV too large, while wide-gap BN's ionisation energy was 1.5 eV too small. Those tests were all without HSE06."}, "notes": ["Here k is in the reciprocal vectors of the layer's cell.", "The layer's other figures leave out spin–orbit coupling.", "The shortest contact between the crystal's layers is Br–Br.", "The layer was relaxed with about 14 Å of vacuum between its images, keeping its symmetry, and wasn't tested for distortions or unstable vibrations.", "The space group and the ground state are the bulk crystal's, as are the sizes of the errors in the later notes, though their warnings about the method hold for the layer too.", "The remaining notes are on the crystal's structure and ground state.", "Few compounds of Pa have been made, so a missing competing phase is likelier than usual.", "Where empty 5f levels set the gap, that in r²SCAN+rVV10 can be far narrower than a hybrid functional's, and we haven't tested it against measurement.", "With spin–orbit coupling a gap in r²SCAN+rVV10 is usually too narrow, so it needn't be nearer the real one than the gap without."], "caution": "Some of these results are doubtful; see the notes after them.", "values": {"exfoliation_energy_meV_per_Å2": null, "layer_band_gap_eV": null, "layer_spacing_in_the_crystal_Å": 5.6, "shortest_contact_between_layers_Å": 3.78}, "structure": {"free_layer": {"layer_group_in_its_standard_setting": "p112/m", "cell": {"a": 7.499, "b": 7.354, "gamma": 105.11}, "columns": ["element", "x", "y", "height_Å"], "atoms": [["In", 0.0, 0.0, 0.0], ["Pa", 0.5, 0.5, 0.0], ["Br", 0.2778, 0.2918, -1.891], ["Br", 0.7222, 0.7081, -1.891], ["Br", 0.2905, 0.7493, 0.0], ["Br", 0.7095, 0.2507, 0.0], ["Br", 0.2778, 0.2918, 1.891], ["Br", 0.7222, 0.7081, 1.891]], "relaxed_in": "r²SCAN+rVV10"}, "bulk_crystal": {"cell": {"a": 7.71, "b": 11.207, "c": 7.012, "beta": 104.66}, "sites": [["In", "2a", 0, 0, 0], ["Pa", "2d", 0, 0.5, 0.5], ["Br", "4i", 0.2302, 0, 0.6812], ["Br", "8j", 0.1766, 0.331, 0.7532]], "relaxed_in": "r²SCAN+rVV10", "starting_structure": "a calculated one from the Alexandria database"}}, "ground_state": {"method": "r²SCAN+rVV10", "program": "dft", "energy_above_hull_meV_per_atom": 32, "magnetic_order": "none"}, "notes_on_the_results": {"notes": ["The state of the free layer is in doubt, since its cell was still changing at our limit on its steps. So the relaxed layer's figures are unreliable, and none is given as a value. Its structure is given as its runs left it.", "The layer's gap comes out indirect, with its valence top at k = (0.5, 0) and its conduction bottom at k = (0.5, −0.5), but by under 0.1 eV, too little for the method to settle.", "In HSE06, by the DFT code, at the same positions and without spin–orbit coupling, the layer's gap is 2.34 eV, direct or nearly so. The crystal's gap in HSE06 is 2.41 eV.", "In the DFT code's r²SCAN+rVV10, the layer's gap is 1.21 eV with spin–orbit coupling and 1.36 eV without."]}, "run_times": {"this_property": ["r²SCAN+rVV10 single point, 10 runs (8 atoms): from 11 s (12 k-points, cell with vacuum) to 25 s (9 k-points, cell with vacuum) on 4 vCPUs, summing to 2.8 min.", "r²SCAN+rVV10 relaxation in a fixed cell, 12 runs (8 atoms, 12 k-points, cell with vacuum): from 8 s (4 steps) to 14 s (3 steps) on 16 vCPUs, summing to 2.1 min.", "r²SCAN+rVV10 single point with band energies, 4 runs (8 atoms, 9 k-points, cell with vacuum): from 14 s to 26 s (both of those: bands at 39 k-points) on 16 vCPUs (Intel Xeon), summing to 80 s.", "HSE06 single point with band energies (8 atoms, 6 k-points, bands at 5 k-points, cell with vacuum): 3.2 min on 32 vCPUs (Intel Xeon).", "HSE06 single point with band energies (8 atoms, 63 k-points, bands at 4 k-points): 3.4 min on 16 vCPUs (Intel Xeon).", "r²SCAN+rVV10+SOC single point with band energies, 2 runs (8 atoms, 8 k-points, cell with vacuum): 8 s (with a search for the band edges over many further k-points) and 16 s (bands at 13 k-points) on 16 vCPUs.", "Together these used 3.9 vCPU-hours."]}}